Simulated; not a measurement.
{"formula": "Y2RhB6", "space_group": "Pbam", "property": "optical response and colour of a metal", "method": {"name": "r²SCAN", "program": "dft", "known_error": "In our tests on 21 metals, its reflectance near 633 nm missed the measured one by 4 percentage points in the median, but by 19 to 28 in copper, TiN and AuAl₂, and in an earlier test by 38 in VN."}, "notes": ["The spectrum is that of independent particles, without local fields or spin–orbit coupling. The free electrons' damping isn't calculated, but taken as 0.1 eV. The transitions between bands are smeared by 0.1 eV, and their lifetimes, which would smooth peaks and dips, are left out.", "A reflectance is a flat surface's at normal incidence, and the colour is that of its mirror reflection in daylight. They and ε are means over polarisations. The film is free-standing and has that mean ε, and the sunlight is AM1.5G. The sphere is far smaller than the wavelength, and a value for a range is a mean over photon energy.", "The lowest plasmon is taken as the first energy at which ε₁ rises through zero with an ε₂ under 2, or under 5 if that zero is sharp. The strongest peak of energy loss can lie far higher. Over 8 eV ε₁ often grazes zero, so the plasmon can be many eV wide, and another zero could have counted. Its energy hasn't been tested against measurement."], "values": {"unscreened_plasma_energy_of_free_electrons_eV": 2.3, "least_unscreened_plasma_energy_over_polarisations_eV": 2.08, "polarisation_of_plasmon_and_onset": "along a", "lowest_plasmon_eV": 19.26, "interband_onset_eV": null, "reflectance_percent": {"450 nm": 44, "550 nm": 44, "633 nm": 44, "650 nm": 44}, "permittivity_at_633_nm": {"ε1": 7.6, "ε2": 15}, "interband_ε2": {"0.5 eV": 39, "0.75 eV": 26, "1 eV": 16, "1.25 eV": 12, "1.5 eV": 14, "2 eV": 15, "3 eV": 14, "5 eV": 8.4}, "colour_CIELAB": {"L*": 72, "a*": -1, "b*": 0, "C*": 1}, "sunlight_absorbed_by_an_opaque_piece_percent": 54, "daylight_through_a_10_nm_film_percent": 29, "width_of_hyperbolic_range_eV": 0.0, "absorption_of_a_small_sphere_in_water_um2_per_um3": {"400 to 700 nm": 13, "700 to 1350 nm": 6.2}, "mean_interband_ε2_from_800_to_2500_nm": 20}, "structure": {"cell": {"a": 9.192, "b": 11.514, "c": 3.66}, "sites": [["Y", "4g", 0.0551, 0.1258, 0], ["Y", "4g", 0.176, 0.4132, 0], ["Rh", "4g", 0.1397, 0.6788, 0], ["B", "4h", 0.0162, 0.2873, 0.5], ["B", "4h", 0.053, 0.5669, 0.5], ["B", "4h", 0.115, 0.9686, 0.5], ["B", "4h", 0.1344, 0.8149, 0.5], ["B", "4h", 0.2062, 0.2344, 0.5], ["B", "4h", 0.2482, 0.5799, 0.5]], "relaxed_in": "r²SCAN", "starting_structure": "a calculated one from the Open Quantum Materials Database"}, "ground_state": {"method": "r²SCAN", "program": "dft", "energy_above_hull_meV_per_atom": 29, "magnetic_order": "none"}, "notes_on_the_results": {"notes": ["The free electrons' plasma energy is 2.30 eV (2.6 along a, 2.2 along b and 2.1 along c). The plasmon is given for light polarised along a, where the crystal conducts best. That polarisation's ε₁ first rises through zero at 1.13 eV, but with an ε₂ of 8.2 that is too damped to count as a plasmon. The lowest zero that is sharp, or has little loss, is the plasmon at 19.26 eV.", "Up to 8 eV, the mean ε₂ of the transitions between bands has a local peak of 17 at 1.8 eV. For light polarised along a, the ε₂ of the transitions between bands is already over 1 at 0.3 eV, the lowest energy that is looked at, so no onset is given. A clear window, in which it stays under 1 just above the plasmon, is looked for only where the plasmon lies under 5 eV.", "At 633 nm, depending on the polarisation, it reflects 40% along a, 46% along b and 46% along c, a contrast of 6 points.", "Between 0.5 and 5 eV, a small sphere of it in water absorbs with its most prominent peak at 1.12 eV, where its cross-section for each volume is 8.2 μm² per μm³ and ε is −0.40 + 8.3i for the polarisation that absorbs most. By 5 eV that cross-section has risen further, to 40. The sphere's plasmon needs ε₁ near −3.5 and a small ε₂.", "From 0.54 eV to 1.13 eV, ε₁ is negative for one polarisation and positive for another, and that is the widest of several such stretches. But to count as hyperbolic it has to be larger in size than ε₂ in both, and no such range is 0.05 eV wide. Within that stretch it comes nearest at 0.94 eV, where ε is −10 + 15i along a, −3.4 + 26i along b and 10 + 14i along c."]}, "run_times": {"this_property": ["r²SCAN single point with independent-particle optics (36 atoms, 162 k-points, 304 bands, k·p interpolation between the k-points): 96 s on 16 vCPUs (AMD EPYC)."]}}